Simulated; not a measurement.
{"formula": "In7GaO12", "space_group": "C2/c", "property": "a calculation that gave no result", "of": {"calculation": "a search for hops in a learned potential", "settings": {"ion": "O", "by": "interstitial"}}, "method": {"name": "a search for hops in a learned potential, for the crystal as relaxed in r²SCAN", "program": "UPET 0.3.1, and the DFT code"}, "notes": ["The remaining notes are on the crystal's structure and ground state.", "The gap of an oxide of Zn, Cd, In or tetravalent Sn in r²SCAN is often half the real one."], "structure": {"cell": {"a": 14.171, "b": 10.045, "c": 10.043, "beta": 134.84}, "sites": [["In", "4a", 0, 0, 0], ["In", "4e", 0, 0.2204, 0.25], ["In", "4e", 0, 0.7093, 0.25], ["In", "8f", 0.2148, 0.2512, 0.7178], ["In", "8f", 0.2446, 0.4973, 0.5299], ["Ga", "4b", 0, 0.5, 0], ["O", "8f", 0.0841, 0.3729, 0.4545], ["O", "8f", 0.098, 0.1341, 0.7419], ["O", "8f", 0.1269, 0.3665, 0.0392], ["O", "8f", 0.1336, 0.4155, 0.7617], ["O", "8f", 0.1346, 0.1396, 0.2293], ["O", "8f", 0.1398, 0.0983, 0.5065]], "relaxed_in": "r²SCAN", "starting_structure": "an ordered model of a disordered alloy, made by putting other elements into a structure from the Materials Project or the Crystallography Open Database and relaxing it with the learned potential PET-OMat"}, "ground_state": {"method": "r²SCAN", "program": "dft", "energy_above_hull_meV_per_atom": 19, "magnetic_order": "none"}, "notes_on_the_results": {"notes": ["No barrier is given for interstitial O, since the search in the learned potential failed to reach the saddle of a hop that may decide the barrier, and a second search, in PET-OMat, gave no sound path either. So DFT had no sound path to calculate. The search ran in the learned potential PET-MAD, in a supercell of 80 atoms that repeats every 10.0 Å, with the crystal's lattice held. The interstitial and its saddles were then relaxed again in a cell of 320 atoms (17.4 Å), whose energies are given. The potential has no notion of charge. The interstitial can rest in several forms. Form A is at (0.64, 0.23, 0.51), with 2 In at 2.08 to 2.16 Å and 1 O at 1.50 Å. Form B, which is 0.11 eV higher, is at (0.27, 0.13, 0.14), with 2 In at 2.08 to 2.15 Å and 1 O at 1.50 Å. Form C, which is 0.14 eV higher, is at (0.14, 0.15, 0.88), with 2 In at 2.10 to 2.20 Å and 1 O at 1.50 Å. Form D, which is 0.30 eV higher, is at (0.50, 0.12, 0.62), with 1 Ga at 1.88 Å and 1 O at 1.48 Å. Form E, which is 0.33 eV higher, is at (0.37, 0.14, 0.58), with 2 In at 2.07 to 2.12 Å and 1 O at 1.50 Å. Form F, which is 0.36 eV higher, is at (0.23, 0.15, 0.58), with 2 In at 2.09 to 2.17 Å and 1 O at 1.50 Å. Form G, which is 0.48 eV higher, is at (0.35, 0.73, 0.20), with 2 In at 2.09 to 2.16 Å and 1 O at 1.50 Å. Form H, which is 0.55 eV higher, is at (0.13, 0.13, 0.14), with 2 In at 2.06 to 2.13 Å and 1 O at 1.49 Å. Energies are counted from the interstitial's lowest form. The interstitial's lowest hops are one from form D to form E, in which 2 atoms move together, by 1.00 and 0.86 Å, with its saddle at 0.33 eV; one from form A to form D, in which 2 atoms move together, by 2.46 and 1.03 Å, at 1.00 eV in the smaller cell; one from form F to form H, in which 2 atoms move together, by 2.66 and 1.04 Å, at 1.56 eV in the smaller cell; one from form E to form H, in which 2 atoms move together, by 2.89 and 0.91 Å, at 1.63 eV; one from form D to form G, in which 2 atoms move together, by 2.76 and 0.86 Å, at 1.65 eV. A saddle that is given only for the smaller cell couldn't be followed into the larger. Of 80 candidate hops, 10 were followed to a saddle. As the potential relaxes them, without DFT, the hops that it followed to a saddle cross the crystal along c at 1.74 eV, which is at best an upper limit. That figure doesn't count as a value. Halfway along, and roughly relaxed by the potential in the smaller cell, 5 hops whose saddles weren't reached lie at 0.09 eV (though its saddle is probably over 0.32), 0.13 eV (though its saddle is probably over 0.32), 0.36 eV, 0.50 eV and 1.32 eV. The search broke down there, so that is no result. Their bands had their highest images at 4.03 eV, 16.11 eV, 7.31 eV, 0.91 eV and 9.65 eV when given up, which is no result either. The search was then repeated with PET-OMat as the potential. As the potential relaxes them, without DFT, the hops that it followed to a saddle cross the crystal along [101] at 0.74 eV, which fails a check and may be far off. That figure doesn't count as a value. Halfway along, and roughly relaxed by the potential in the smaller cell, 3 hops whose saddles weren't reached lie at 0.21 eV, 0.33 eV and 1.97 eV. The search broke down there, so that is no result. One of their bands had its highest image at 16.74 eV when given up, which is no result either. Every barrier, place, length and energy here, but the perfect crystal's, comes from structures that the learned potential relaxed and DFT didn't. Fixed settings of the search for hops, unless a run says otherwise: BFGS relaxes the defect's forms to 0.015 eV/Å or for 150 steps, whichever comes first. Each hop is first relaxed halfway along, in up to 5 of the roomiest ways past the atoms in between. Only hops that may bear on a barrier, and a few more, get a band, by one of those ways. Another way gets one only if its middle lies below that band's top, so a lower way can be missed. A band starts with 5 to 9 images between its ends, and has springs of 1 eV/Å² and the improved tangent. FIRE moves it to 0.3 eV/Å or for 25 steps, and then, with its top image climbing and looser limits for the others, to 0.04 eV/Å or for 80 steps. A band that passes a resting place is split there. A top image that hasn't settled is then moved on its own, by BFGS. A hop is given up if its ends relax to other places, if over 0.12 eV/Å is left on its top image, or if an atom jumps over 2.2 Å between images. In a larger cell BFGS relaxes each form and saddle to 0.01 eV/Å or for 110 steps, with a saddle kept from moving along its band. Any band still running 120 minutes into the search is stopped, and so is any relaxation at 180 minutes. Within one search, any second potential only recalculates the energies, with no atom moved, and its figures aren't given here."]}, "run_times": {"this_calculation": ["The learned potential PET-MAD, relaxations and nudged elastic bands for an interstitial's hops, then single points of the smaller cell in PET-OMat (81 atoms, at least 10 paths, minima and saddles relaxed again with 321 atoms): 2.1 h on 16 vCPUs (AMD EPYC).", "The learned potential PET-OMat, relaxations and nudged elastic bands for an interstitial's hops, then single points of the smaller cell in PET-MAD (81 atoms, at least 18 paths, minima and saddles relaxed again with 321 atoms): 2.0 h on 16 vCPUs (AMD EPYC).", "Together these used 67 vCPU-hours."]}}